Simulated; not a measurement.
{"formula": "YAgS2", "space_group": "P3m1", "property": "relaxed structure and formation energy", "method": {"name": "r²SCAN", "program": "dft", "known_error": "On compounds other than oxides and halides in our tests, it missed measured formation enthalpies by 0.06 eV per atom and volumes by 1.6% on average. Its competing phases and elements may have used any of our builds. Put on one zero, their energies agreed within 0.13 meV per atom in nine of ten, but about one magnetic run in fifty ended in another state."}, "notes": ["A learned potential took the relaxation's first steps, and DFT finished it. No distortion of lower symmetry was looked for, except any that an order of spins or orbitals brings, so the crystal may be unstable against one.", "The hull is built from a list of measured and predicted phases of these elements, in the same method. Most of those were relaxed by a learned potential and then loosely by DFT, which in a few left the potential's cell as it was.", "In our tests the cohesive energies of 22 transition metals missed by 0.4 eV per atom on average, and a compound carries its elements' errors in proportion.", "A label such as S1 counts that element's sites, in the structure's order.", "The formation energy is relative to fcc Ag, hcp Y (ferromagnetic in r²SCAN, unlike the real metal; the moments lower that metal by about 40 meV per Y atom) and orthorhombic S₈.", "r²SCAN puts Cu's and Ag's filled d levels too high, so such a compound's gap is typically 0.6 to 1.1 eV too narrow, and can close."], "values": {"formation_energy_eV_per_atom": -1.558, "energy_above_hull_meV_per_atom": 8, "cohesive_energy_eV_per_atom": 4.78, "band_gap_eV": 2.51, "gap_is_direct": false, "least_direct_gap_eV": 2.71, "density_g_per_cm3": 4.64, "volume_Å3_per_atom": 23.36, "magnetic_order": "none", "dimensions_of_bonding": 3, "is_polar": true, "nearest_neighbours_Å": {"Ag–S": 2.47, "Y–S": 2.7}, "neighbours": {"Ag": "4 S (1 at 2.47 and 3 at 2.64 Å) [AgS₄ tetrahedron, angles 100 to 118°]", "Y": "6 S (3 at 2.70 and 3 at 2.80 Å) [YS₆ octahedron, angles 86 to 97°]", "S1": "1 Ag at 2.47 Å and 3 Y at 2.70 Å", "S2": "3 Ag at 2.64 Å and 3 Y at 2.80 Å"}, "shortest_distances_of_other_pairs_Å": {"Ag–Y": 3.64}, "lowest_mixture_of_other_formulas": [{"formula": "Y2S3", "space_group": "Ia-3", "share_of_atoms": 0.625, "formation_energy_eV_per_atom": -2.408, "structure_is_by_analogy": true}, {"formula": "Ag2S", "space_group": "Cmcm", "share_of_atoms": 0.375, "formation_energy_eV_per_atom": -0.125, "structure_is_from": "the Materials Project"}], "energy_above_that_mixture_meV_per_atom": -6}, "structure": {"cell": {"a": 4.033, "c": 6.634}, "sites": [["Ag", "1a", 0, 0, 0], ["Y", "1b", "1/3", "2/3", 0.4217], ["S", "1a", 0, 0, 0.6283], ["S", "1c", "2/3", "1/3", 0.1869]], "relaxed_in": "r²SCAN", "before_relaxation": {"source": "a calculated one from the Open Quantum Materials Database", "space_group": "P3m1", "cell": {"a": 4.063, "c": 6.608}, "sites": [["Ag", "1a", 0, 0, 0], ["Y", "1b", "1/3", "2/3", 0.4173], ["S", "1a", 0, 0, 0.6242], ["S", "1c", "2/3", "1/3", 0.1823]]}}, "notes_on_the_results": {"notes": ["Through its 4 S, Ag shares edges with 3 Y, and corners with 6 Ag (Ag–S–Ag 100°) and 6 Y. Through its 6 S, Y shares edges with 3 Ag and 6 Y, and corners with 6 Ag.", "The crystal lies 8 meV per atom above another structure of this formula, one built by analogy with a form of YCuS₂, in space group Pnma. That structure has a formation energy of −1.566 eV per atom and 22.8 Å³ per atom, and is listed with 16 atoms in its primitive cell. On its own mesh of k-points, that structure's gap is 2.6 eV in r²SCAN.", "The Y₂S₃ in the mixture lies 9 meV per atom below a measured form, which is in space group P2_1/m (COD 4030479).", "No moments survive from a start with parallel spins.", "The band gap is indirect, from a point near k = (0.1, 0.07, 0) to L. The least direct gap lies at Γ. Here k is in the reciprocal axes of the conventional cell."]}, "run_times": {"relaxation_and_ground_state": ["The learned potential PET-MAD, first guess at the structure, which DFT may not use (4 atoms): 11 s on 4 vCPUs (AMD EPYC).", "r²SCAN single point, 2 runs (4 atoms): 7 s (450 k-points) and 9 s (144 k-points, spin-polarised) on 4 vCPUs (AMD EPYC).", "r²SCAN relaxation (4 atoms, 144 k-points, 4 steps): 8 s on 4 vCPUs (AMD EPYC).", "r²SCAN single point with band energies, 2 runs (4 atoms, 144 k-points): 8 s (bands at 37 k-points) and 10 s (bands at 104 k-points) on 4 vCPUs (AMD EPYC).", "Together these used 3.5 vCPU-minutes."]}}